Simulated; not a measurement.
{"formula": "Ba6Te5", "space_group": "C2/m", "property": "plasma frequency and Fermi velocity", "method": {"name": "r²SCAN+rVV10", "program": "The DFT code and BoltzTraP2 26.3.1", "known_error": "In our tests on 28 metals, its plasma frequencies missed the measured ones by 13% in the median and were mostly too high, most of all in the magnets Fe and FeSn, at 1.7 and 2.6 times the measured."}, "notes": ["BoltzTraP2 interpolated the bands from 904 irreducible k-points. The sums over the Fermi surface are at 300 K, without spin–orbit coupling. The plasma frequency is Drude's, unscreened. All electrons are taken to have one mean free path λ, which isn't calculated. Correlations that make electrons heavier are left out.", "These are the figures of the magnetic order that is given, and can change much with that order."], "caution": "The crystal's structure or ground state is in some doubt; see the notes after the results.", "structure": {"cell": {"a": 8.535, "b": 14.782, "c": 8.534, "beta": 109.45}, "sites": [["Ba", "4i", 0.2459, 0, 0.7529], ["Ba", "8j", 0.2462, 0.1692, 0.247], ["Te", "2a", 0, 0, 0], ["Te", "4g", 0, 0.3342, 0], ["Te", "4h", 0, 0.1669, 0.5]], "relaxed_in": "r²SCAN+rVV10", "starting_structure": "a calculated one from the Alexandria database"}, "values": {"plasma_frequency_eV": 1.62, "rms_fermi_velocity_1e5_m_per_s": 3.19, "resistivity_times_mean_free_path_1e-16_ohm_m2": 63.4, "lowest_plasma_frequency_eV": 1.44, "highest_plasma_frequency_eV": 1.86, "resistivity_times_mean_free_path_along_best_axis_1e-16_ohm_m2": 47.3, "resistivity_times_mean_free_path_along_worst_axis_1e-16_ohm_m2": 82.7, "spin_polarisation_of_current_percent": 3}, "ground_state": {"method": "r²SCAN+rVV10", "program": "dft", "energy_above_hull_meV_per_atom": 42, "magnetic_order": "ferromagnetic", "kind_of_order_is_decided_in_this_method": false}, "notes_on_the_results": {"notes": ["The plasma frequency is 1.86 eV at 4° from [101], 1.53 at 4° from [10−1] and 1.44 along b, with a root mean square of 1.62.", "The resistivity times λ is 47.3 × 10⁻¹⁶ Ω m² at 4° from [101], 71.0 at 4° from [10−1] and 82.7 along b, with a harmonic mean of 63.4.", "The mean plasma frequency is 1.16 eV for the majority spin and 1.13 eV for the minority spin, which add in squares. In these sums the two spins have 0.18 and 0.28 states per eV and atom, with root-mean-square velocities of 3.65 and 2.85 × 10⁵ m/s. With one relaxation time, the current's spin polarisation is 3%, in favour of the majority spin.", "The remaining notes are on the crystal's structure and ground state.", "The magnetic order is undecided, since no order with opposed spins was tried. DFT often gives a metal weak moments that the real one lacks, so this one's may not be real."]}, "run_times": {"this_property": ["r²SCAN+rVV10 single point with band energies, 7 runs (11 atoms, 192 k-points, spin-polarised): from 36 s (bands at 55 k-points) to 2.5 min (bands at 904 k-points) on 16 vCPUs (AMD EPYC), summing to 11 min.", "BoltzTraP2, band interpolation and Boltzmann transport, 4 runs (11 atoms, 7 bands): from 3 s (55 irreducible k-points) to 6 s (904 irreducible k-points) on 4 vCPUs (AMD EPYC), summing to 15 s.", "Together these used 3.0 vCPU-hours."]}}